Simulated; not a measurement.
{"formula": "Cu3(P2O7)2", "space_group": "P-1", "property": "band gap", "method": {"name": "HSE06, without phonons or spin–orbit coupling", "program": "dft", "known_error": "In our tests on nine magnetic oxides of copper, HSE06's gap was always wider than the measured one, by 1.4 eV on average."}, "notes": ["The least direct gap is taken within one spin.", "HSE06 can hold up moments and open a false gap in a compound of more than divalent copper that is really a metal.", "Coordinates of k are in the reciprocal axes of the conventional cell.", "The remaining notes are on the crystal's structure and ground state.", "r²SCAN can choose the wrong magnetic order, or give one to a crystal that really has none."], "caution": "The crystal's structure or ground state is in some doubt; see the notes after the results.", "values": {"band_gap_eV": 1.77, "gap_type": "indirect", "valence_top_at": "zone-boundary point k = (0.5, 0, 0)", "conduction_bottom_at": "zone-boundary point k = (0, 0, 0.5)", "least_direct_gap_eV": 1.84, "least_direct_gap_at": "zone-boundary point k = (0, 0, 0.5)", "sizes_of_the_largest_moments_within_atomic_spheres_μB": {"Cu": 0.8}}, "structure": {"cell": {"a": 4.564, "b": 7.156, "c": 8.121, "alpha": 72.32, "beta": 76.46, "gamma": 76.07}, "sites": [["Cu", "1a", 0, 0, 0], ["Cu", "2i", 0.0241, 0.735, 0.4556], ["P", "2i", 0.3558, 0.3427, 0.7814], ["P", "2i", 0.4059, 0.7686, 0.7029], ["O", "2i", 0.1941, 0.225, 0.9483], ["O", "2i", 0.2193, 0.3899, 0.6138], ["O", "2i", 0.2432, 0.2633, 0.3376], ["O", "2i", 0.2712, 0.8441, 0.5335], ["O", "2i", 0.32, 0.5573, 0.8133], ["O", "2i", 0.2991, 0.7484, 0.2475], ["O", "2i", 0.288, 0.912, 0.8147]], "relaxed_in": "r²SCAN", "starting_structure": "a calculated one from the Alexandria database"}, "ground_state": {"method": "r²SCAN", "program": "dft", "energy_above_hull_meV_per_atom": 53, "band_gap_eV": 0.55, "magnetic_order": "ferromagnetic", "kind_of_order_is_decided_in_this_method": false}, "notes_on_the_results": {"notes": ["Both edges belong to the majority spin.", "The remaining notes are on the crystal's structure and ground state.", "The magnetic order is undecided, since the lowest states are too close to rank with confidence."]}, "run_times": {"this_property": ["HSE06 single point with band energies (21 atoms, 32 k-points, bands at 7 k-points, spin-polarised): 49 s on 16 vCPUs (AMD EPYC)."]}}